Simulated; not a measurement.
{"formula": "Ti2PtIn", "space_group": "P4/mmm", "property": "altermagnetism and spin splitting", "method": {"name": "r²SCAN", "program": "dft", "known_error": "Its classing of a given order agreed with a second analysis for all 137 antiferromagnets in our tests, so it is as sure as the calculated order and structure."}, "notes": ["The values leave out spin–orbit coupling.", "The remaining notes are on the crystal's structure and ground state.", "r²SCAN can give a metal moments that are too large, or that the real one lacks, and can choose the wrong order."], "structure": {"cell": {"a": 4.057, "c": 4.16}, "sites": [["Ti", "2e", 0, 0.5, 0.5], ["Pt", "1a", 0, 0, 0], ["In", "1c", 0.5, 0.5, 0]], "relaxed_in": "r²SCAN", "starting_structure": "a calculated one from the Alexandria database"}, "values": {"is_altermagnet": false, "largest_spin_moment_within_a_sphere_μB": 0.75, "best_other_order_less_best_altermagnet_meV_per_magnetic_atom": -96}, "ground_state": {"method": "r²SCAN", "program": "dft", "energy_above_hull_meV_per_atom": 52, "magnetic_order": "antiferromagnetic"}, "notes_on_the_results": {"notes": ["In the calculated order, spins are parallel out to 4.06 Å, and opposed in all of the Ti–Ti pairs at 4.16 Å and in all at 5.05 Å. The real crystal's pattern can be another.", "It isn't an altermagnet, since a translation takes one spin's atoms to the other's, which makes the two spins' bands the same at every k-point. Of the orders that were searched, the best altermagnet lies 96 meV per Ti higher. That compares the best order of each sort on the structure and k-points of the search's rougher runs, and so leaves out what each gains by relaxing."]}}